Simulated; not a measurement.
{"formula": "RuPdAs", "space_group": "F-43m", "property": "orbital make-up of the electronic states", "method": {"name": "r²SCAN, with Löwdin's projections of the states", "program": "our DFT code", "known_error": "In our tests on 61 crystals, our DFT code and VASP agreed within 0.05 eV on a centre and 1 point on a share nine times in ten, but another choice of orbitals often changes a share by 10 to 60% of itself, and typically moves a centre by 0.1 eV, or by 0.3 for an early metal's d and 0.7 for a metal's p."}, "notes": ["Our DFT code projects the states on free atoms' orbitals, made orthogonal by Löwdin's method, and our own script averages over energy, so counts and shares are approximate.", "A shell's centre is the mean energy of the middle 80% of its filled states, over all its element's atoms, and its marks are the means around their 10% and 90% points. Its count includes its share of the bonds, so a formally empty shell has one too.", "Energies are from the Fermi level, and states are counted down to −12 eV, or −17 for As 4s and As 4p. A shell may have gaps between its marks, so its centre is a mean and needn't be a level. Weight in a distant band can pull a mark far out, and the centre too.", "Densities of states are of both spins, and are converged to about 5%, except beside narrow peaks and in dips. Those at the Fermi level are averaged over about 0.1 eV, so beside a steep edge they take in its tail.", "The rest of the states lies in shells that aren't named, such as most elements' outer s, or in no orbital, as between the atoms. Most metals' empty p shells aren't projected on, so their neighbours' counts and shares take in part of that weight."], "values": {"filled_shells": {"Ru 4d": {"electrons_per_atom": 7.4, "centre_eV": -2.13, "lower_mark_eV": -5.2, "upper_mark_eV": -0.5}, "Pd 4d": {"electrons_per_atom": 9.1, "centre_eV": -3.71, "lower_mark_eV": -5.8, "upper_mark_eV": -1.7}, "As 4s": {"electrons_per_atom": 1.5, "centre_eV": -12.65, "lower_mark_eV": -13.2, "upper_mark_eV": -7.3}, "As 4p": {"electrons_per_atom": 3.4, "centre_eV": -5.22, "lower_mark_eV": -6.6, "upper_mark_eV": -2.2}}, "states_at_the_fermi_level_per_eV_per_atom": 0.43, "mean_states_per_eV_per_atom_in_ranges_from_the_fermi_level": {"−1.5 to 0 eV": 0.94, "−0.3 to 0 eV": 0.55, "0 to 0.3 eV": 0.38, "0 to 1.5 eV": 0.43}, "shares_at_the_fermi_level_percent": {"Ru 4d": 65, "Pd 4d": 15, "As 4p": 10, "As 4s": 3, "the rest": 7}, "states_at_the_fermi_level_per_eV_per_atom_of_its_element": {"Ru 4d": 0.83, "Pd 4d": 0.19, "As 4s": 0.036, "As 4p": 0.13}}, "structure": {"cell": {"a": 5.745}, "sites": [["Ru", "4a", 0, 0, 0], ["Pd", "4b", 0.5, 0.5, 0.5], ["As", "4c", 0.25, 0.25, 0.25]], "relaxed_in": "r²SCAN", "starting_structure": "a calculated one from the Open Quantum Materials Database"}, "ground_state": {"method": "r²SCAN", "program": "our DFT code", "energy_above_hull_meV_per_atom": 85, "magnetic_order": "none"}, "notes_on_the_results": {"notes": ["Within 1.5 eV of the Fermi level the density of states, per eV and atom and averaged over about 0.1 eV, is highest (2.23) at the lower end of that range. Within 1.5 eV of the Fermi level it is lowest (0.20) at +0.50 eV."]}, "run_times": {"this_property": ["Our DFT code, r²SCAN single point with density of states (3 atoms, 11×11×11 k-mesh, 20×20×20 k-mesh for the density of states): 21 s on 4 vCPUs (Intel Xeon)."]}}